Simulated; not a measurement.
{"material": "amorphous Ti₅₅N₁₉Zr₁₄Y₁₂", "nominal_atomic_percent": {"N": 19.0, "Ti": 55.0, "Y": 12.0, "Zr": 14.0}, "how_its_cells_were_made": "The learned potential PET-MAD-S 1.6 cooled 6 melts of about 100 atoms (starting temperature 3300 to 3500 K) at 72 to 77 K/ps, with its pressure corrected to DFT's, to 45% of their starting temperature, and then to 300 K in a few ps. VASP, in r²SCAN at one k-point, without spin, then relaxed each glass's atoms and volume at 0 K. Springs keep nitrogen atoms from pairing while a cell is hot, so a real melt might lose that nitrogen as gas. So fast a quench leaves more disorder than a real glass has, and the composition may really crystallise or unmix.", "cell": "Number 4 of 6. One cell's values scatter about the glass's.", "atoms_in_the_cell": {"N": 20, "Ti": 56, "Y": 12, "Zr": 14}, "structure": {"method": "A learned potential's quench, relaxed in r²SCAN by VASP.", "cubic_cell_side_angstrom": 12.098, "positions_angstrom": {"N": [[10.93, 8.16, 1.72], [1.71, 8.82, 4.39], [5.57, 5.24, 10.44], [11.71, 6.45, 4.12], [6.1, 11.63, 8.73], [8.87, 1.55, 4.7], [3.13, 1.57, 3.44], [9.85, 5.63, 0.73], [8.04, 12.08, 1.55], [5.51, 10.76, 2.29], [8.29, 0.82, 9.53], [8.29, 4.52, 5.26], [6.44, 6.21, 7.56], [7.85, 9.91, 7.1], [10.6, 2.83, 6.99], [6.42, 2.43, 11.33], [6.67, 7.97, 3.92], [10.19, 6.83, 7.13], [3.79, 3.71, 5.83], [3.6, 11.0, 7.03]], "Ti": [[3.16, 9.77, 5.49], [10.5, 6.28, 2.51], [5.32, 3.27, 9.77], [1.14, 5.41, 2.95], [11.39, 10.11, 1.31], [3.88, 0.02, 2.29], [8.68, 2.83, 6.36], [6.57, 4.31, 11.93], [11.05, 9.52, 10.03], [5.57, 6.73, 2.76], [1.25, 0.48, 3.62], [9.54, 3.59, 1.18], [8.36, 3.26, 3.67], [5.77, 10.03, 10.06], [4.32, 9.08, 7.99], [7.03, 8.22, 8.23], [2.72, 7.53, 7.64], [3.69, 2.64, 7.51], [8.1, 11.04, 8.77], [3.62, 5.41, 4.71], [11.92, 7.54, 7.68], [0.03, 8.33, 3.34], [6.47, 11.28, 0.69], [1.78, 10.22, 2.77], [6.48, 0.61, 10.49], [2.34, 2.51, 1.84], [9.69, 9.1, 7.43], [10.25, 7.55, 12.09], [7.77, 8.84, 5.39], [8.24, 2.69, 10.27], [0.45, 9.63, 5.81], [8.35, 9.19, 10.77], [10.41, 7.73, 5.25], [10.86, 10.65, 4.17], [6.78, 1.4, 7.93], [3.3, 8.44, 10.38], [0.68, 0.04, 10.05], [7.45, 1.83, 0.94], [4.7, 1.7, 0.15], [9.05, 5.24, 11.05], [1.36, 9.94, 11.78], [7.29, 5.06, 9.04], [1.7, 12.07, 6.57], [3.37, 11.42, 11.32], [11.34, 11.42, 7.57], [9.58, 7.15, 9.21], [4.82, 6.2, 8.83], [10.95, 1.4, 5.52], [5.95, 10.69, 6.93], [7.9, 5.85, 1.49], [1.05, 0.32, 0.78], [7.86, 6.24, 4.11], [9.84, 1.33, 8.39], [3.03, 7.72, 3.22], [5.36, 9.55, 3.81], [8.34, 6.24, 6.7]], "Y": [[6.0, 4.26, 6.24], [5.01, 3.26, 2.87], [10.84, 4.7, 5.4], [6.84, 0.23, 3.6], [3.71, 5.54, 0.13], [2.26, 2.77, 10.58], [4.22, 0.78, 5.35], [1.8, 3.01, 4.89], [0.75, 6.5, 10.09], [4.36, 9.06, 0.93], [8.55, 9.06, 2.37], [9.43, 11.98, 11.53]], "Zr": [[9.71, 0.71, 2.77], [10.43, 4.35, 8.62], [1.66, 10.06, 8.51], [5.37, 7.34, 5.89], [4.01, 0.22, 8.75], [1.31, 6.87, 5.41], [0.52, 2.27, 7.86], [2.38, 4.89, 7.53], [1.03, 7.55, 0.9], [6.55, 7.13, 11.24], [11.25, 2.41, 11.03], [11.94, 4.87, 0.33], [8.73, 11.72, 5.97], [11.82, 2.73, 2.44]]}}, "density": {"method": "The volume that VASP's r²SCAN gave after the learned potential's quench.", "known_error": "Against 31 measured amorphous metals it was 3% high on average, and its root-mean-square error in a change was 9%.", "g_per_cm3": 4.98}, "resistivity": {"method": "Calculated by the Kubo–Greenwood formula, in r²SCAN without spin, by our plane-wave PAW DFT code, at 500 eV on a shifted 3×3×3 mesh. The formula's delta function is broadened to a half-width of 0.1 eV at 1/e of its height. The conductivity is averaged over the axes. The structure is VASP's relaxed one, with no thermal motion, so the temperature enters only by the Fermi function. Spin–orbit coupling, localisation beyond the cell, and a real sample's impurities, voids and surfaces are left out.", "known_error": "It narrowly missed our bar on 93 measured amorphous metals with under 40% of Mn, Fe and Co. It was about 10% low on average, and the root-mean-square error of the logarithm was 26% (32% among films), against 53% for one constant. By a split made afterwards, the 71 that are based on transition metals give 21% against 28%, with 83% of clearly different pairs in the right order, where our bar is 85%. All ten that measure over 300 µΩ cm came out at 0.4 to 0.7 of that. Only one of the 93 held nitrogen, and none was a boride or phosphide of an early transition metal.", "cautions": ["Some of these results are doubtful; see the notes after them."], "at_300_k_microohm_cm": 231.0, "at_other_broadenings_microohm_cm": {"0.05 eV": 237.0, "0.2 eV": 222.0, "0.4 eV": 206.0}, "notes_on_the_results": {"cautions": ["In this cell, Bragg reflections are stronger than in most of our glasses, and such partial order can lower the resistivity.", "The ten checked alloys that were calculated at over 200 µΩ cm came out at 0.5 to 1.4 of their measured values, and mostly too low."]}}, "density_of_states": {"method": "Our sums over the same levels, in r²SCAN without spin, by our plane-wave PAW DFT code, each broadened by exp(−x²/s²) with s = 0.15 eV, and counting both spins.", "known_error": "It wasn't checked against measurements. A measured Sommerfeld coefficient is larger than the bare one, by the electrons' coupling to vibrations and spins.", "at_the_fermi_level_per_ev_and_atom": 0.9}, "run_times": ["r²SCAN ground state and Kubo–Greenwood sums in our DFT code (102 atoms): 287 s on 16 vCPUs (AMD EPYC)."]}